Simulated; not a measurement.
{"formula": "Co5PdS8", "space_group": "F-43m", "property": "electric field gradients and quadrupole couplings", "method": {"name": "r²SCAN", "program": "dft", "known_error": "In our tests on 74 crystals, none a known magnet or with a U, 83 quadrupole couplings lay typically 10% from the measured ones, but small ones can be far off, and in four salts with nearly degenerate d orbitals Fe's Mössbauer splittings were mostly 1.6 to 3 times too large."}, "notes": ["The gradients are for atoms at rest. Vzz is the tensor's principal value of largest size. A coupling is the size of eQVzz/h, for the isotope's tabulated quadrupole moment Q (Stone, IAEA, INDC(NDS)-0833, 2021). A site's number counts its element's sites in the structure's order.", "The gradients are those of the magnetic state, whose order, uneven filling of the orbitals or slight distortion can give a site a gradient or an asymmetry that the structure's symmetry forbids. Where it makes a site's atoms differ, the largest is given. An NQR line leaves out the hyperfine field of that order, which would split it.", "The remaining notes are on the crystal's structure and ground state.", "Without a U, r²SCAN can turn an insulating sulfide or selenide with moments into a metal, as r²SCAN did GaV₄S₈ in our tests, though most such metals had no gap in HSE06 either.", "r²SCAN can give a metal moments that are too large, or that the real one lacks, and can choose the wrong order."], "caution": "Some of these results are doubtful; see the notes after them.", "values": {"sites": {"Co1": {"Vzz_1e21_V_per_m2": 0.0}, "Co2": {"Vzz_1e21_V_per_m2": -2.02, "asymmetry": 0.0, "Vzz_axis": "along ⟨111⟩", "isotope": "59Co", "quadrupole_coupling_size_MHz": 20.5, "highest_NQR_line_MHz": 4.4}, "Pd": {"Vzz_1e21_V_per_m2": 0.0}, "S1": {"Vzz_1e21_V_per_m2": 2.69, "asymmetry": 0.0, "isotope": "33S", "quadrupole_coupling_size_MHz": 4.52, "highest_NQR_line_MHz": 2.26}, "S2": {"Vzz_1e21_V_per_m2": 1.03, "asymmetry": 0.0, "isotope": "33S", "quadrupole_coupling_size_MHz": 1.73, "highest_NQR_line_MHz": 0.863}}}, "structure": {"cell": {"a": 9.485}, "sites": [["Co", "4a", 0, 0, 0], ["Co", "16e", 0.6246, 0.6246, 0.6246], ["Pd", "4c", 0.25, 0.25, 0.25], ["S", "16e", 0.3906, 0.3906, 0.3906], ["S", "16e", 0.8641, 0.8641, 0.8641]], "relaxed_in": "r²SCAN", "starting_structure": "a calculated one from the Alexandria database"}, "ground_state": {"method": "r²SCAN", "program": "dft", "energy_above_hull_meV_per_atom": 27, "magnetic_order": "ferromagnetic"}, "notes_on_the_results": {"notes": ["By Löwdin's projections, Co2's d orbitals hold 7.77 electrons, and dxy + dx²−y² − (dxz + dyz)/2 − dz² is −0.02, with z along the axis of Vzz. These counts move charge from anions to cations, so they compare only between sites with like neighbours, and to about 0.03 electron. A positive imbalance makes Vzz more positive, but uneven p orbitals, which aren't counted, often outweigh it.", "At S1 and S2, a coarser mesh of k-points may change the gradient by up to a quarter, or by 0.04 × 10²¹ V/m² where it is small."]}, "run_times": {"this_property": ["r²SCAN single point with electric field gradients (14 atoms, 1,024 k-points, spin-polarised): 29 s on 16 vCPUs (AMD EPYC).", "r²SCAN single point with electric field gradients (14 atoms, 432 k-points, spin-polarised): 52 s on 4 vCPUs (AMD EPYC).", "r²SCAN single point (14 atoms, 8×8×8 k-mesh, spin-polarised): 42 s on 16 vCPUs (AMD EPYC).", "Together these used 22 vCPU-minutes."]}}